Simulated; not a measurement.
{"series": "Al(CH3CH(CH2)CH3)2I* → Al(CH3CH(CH2)CH3)2* + I* (CH3CH(CH2)CH3 is isobutyl, C4H9), on the clean faces of conductors", "what_changes": "the face", "about": "These values are gathered from the members' own records, and the series may have further members that aren't given here. A pair of members is compared in the methods that have both. The methods disagree on it if two put it in opposite orders, each by more than any stated margin, and it's otherwise too close to tell if one is within that margin. Signs are counted likewise. A percentage is null where the mean size is within the margin. Agreement between methods doesn't show that they're right.", "quantities": [{"quantity": "the reaction's energy, in eV", "methods_and_checks": ["Plane-wave PAW DFT. rev-vdW-DF2 made the structures and vibrations, from starts that learned potentials proposed, and r²SCAN+rVV10, optB88-vdW and RPBE are single points on those structures. optB88-vdW is close kin to rev-vdW-DF2, so their agreement shows little, and RPBE has no dispersion, so it binds large fragments too weakly. A star marks what is adsorbed. Each fragment is alone in its cell on a clean face, where a film that grows is crowded and rough. Energies are electronic, with no zero-point energy unless they say so. Against 9 binding energies of H, O and small molecules on Ru, Rh and Ir, derived from measurements, the mean absolute error was 0.33 eV (29% of the mean size) in rev-vdW-DF2, 0.49 (43%) in r²SCAN+rVV10, 0.33 (29%) in optB88-vdW and 0.29 (25%) in RPBE. In rev-vdW-DF2, all of them were too strong. RPBE's error is mostly that of NH₃ and two alkanes, which it binds too weakly or not at all. In rev-vdW-DF2, 7 differences between them of over 0.2 eV (0.61 on average) were 25% off, and 100% had the right sign. So rev-vdW-DF2 missed our pass mark (0.2 eV and 25%, with differences under 50% off and 85% right in sign). Trends between faces are barely tested. No measured case had a halogen, a precursor or a large ligand, or was on Mo or a compound. In all 26 whole reactions that were checked against tabulated enthalpies (of metal halides, carbonyls and RuO₄), all four methods put the way from the gaseous precursor to the film too far uphill, by a mean 1.6 to 1.9 eV a molecule (47% to 57% of the mean size). Their spread doesn't show this error, and how it's shared among the steps is unknown."], "members": [{"member": "Al₃Sc(111)", "rev-vdW-DF2": -0.2, "r²SCAN+rVV10": -0.21, "optB88-vdW": -0.21, "RPBE": -0.35}, {"member": "Al₃Ta(110)", "rev-vdW-DF2": 0.07, "r²SCAN+rVV10": 0.17, "optB88-vdW": 0.05, "RPBE": 0.06}, {"member": "Al₃Ti(110)", "rev-vdW-DF2": -0.15, "r²SCAN+rVV10": -0.11, "optB88-vdW": -0.18, "RPBE": -0.36}, {"member": "D0₂₃-ZrAl₃(110)", "rev-vdW-DF2": -0.38, "r²SCAN+rVV10": -0.35, "optB88-vdW": -0.36, "RPBE": -0.37}, {"member": "γ-TiAl(110)", "rev-vdW-DF2": -0.06, "r²SCAN+rVV10": -0.04, "optB88-vdW": -0.04, "RPBE": -0.16}, {"member": "η₂-CuAl(001)", "rev-vdW-DF2": -0.01, "r²SCAN+rVV10": 0.11, "optB88-vdW": -0.01, "RPBE": 0.0}, {"member": "θ-CuAl₂(001)", "rev-vdW-DF2": 0.17, "r²SCAN+rVV10": 0.14, "optB88-vdW": 0.17, "RPBE": -0.01}, {"member": "θ-CuAl₂(101)", "rev-vdW-DF2": -0.31, "r²SCAN+rVV10": -0.34, "optB88-vdW": -0.3, "RPBE": -0.24}], "agreement": {"margin": 0.05, "all methods but RPBE": {"on_each_member's_sign": {"agree": 5, "disagree": 0, "too_close_to_tell": 3}, "on_each_pair's_order": {"agree": 23, "disagree": 0, "too_close_to_tell": 5}}, "all methods": {"on_each_member's_sign": {"agree": 4, "disagree": 0, "too_close_to_tell": 4}, "on_each_pair's_order": {"agree": 19, "disagree": 3, "too_close_to_tell": 6}}, "r²SCAN+rVV10 against rev-vdW-DF2": {"on_each_member's_sign": {"agree": 6, "disagree": 0, "too_close_to_tell": 2}, "on_each_pair's_order": {"agree": 23, "disagree": 0, "too_close_to_tell": 5}, "mean_difference": 0.03, "mean_absolute_difference_as_percent_of_the_mean_size": 28.1, "mean_absolute_difference_in_changes_between_members_as_percent_of_their_mean_size": 29.0}, "optB88-vdW against rev-vdW-DF2": {"on_each_member's_sign": {"agree": 5, "disagree": 0, "too_close_to_tell": 3}, "on_each_pair's_order": {"agree": 26, "disagree": 0, "too_close_to_tell": 2}, "mean_difference": -0.00125, "mean_absolute_difference_as_percent_of_the_mean_size": 8.1, "mean_absolute_difference_in_changes_between_members_as_percent_of_their_mean_size": 9.5}, "RPBE against rev-vdW-DF2": {"on_each_member's_sign": {"agree": 6, "disagree": 0, "too_close_to_tell": 2}, "on_each_pair's_order": {"agree": 20, "disagree": 3, "too_close_to_tell": 5}, "mean_difference": -0.07, "mean_absolute_difference_as_percent_of_the_mean_size": 54.8, "mean_absolute_difference_in_changes_between_members_as_percent_of_their_mean_size": 54.3}}}, {"quantity": "the barrier, as the rise from the reactants to the highest of them, the top and the products, in eV", "methods_and_checks": ["Plane-wave PAW DFT. rev-vdW-DF2 made the structures and vibrations, from starts that learned potentials proposed, and r²SCAN+rVV10, optB88-vdW and RPBE are single points on those structures. optB88-vdW is close kin to rev-vdW-DF2, so their agreement shows little, and RPBE has no dispersion, so it binds large fragments too weakly. A star marks what is adsorbed. Each fragment is alone in its cell on a clean face, where a film that grows is crowded and rough. Energies are electronic, with no zero-point energy unless they say so. Against 15 barriers of small molecules on Ru, Rh, Ir and NiAl, derived from measurements (three are those of functionals that match molecular beams, one of them RPBE), the mean absolute error was 0.41 eV (46% of the mean size) in rev-vdW-DF2, 0.50 (55%) in r²SCAN+rVV10, 0.35 (39%) in optB88-vdW and 0.16 (18%) in RPBE. On average rev-vdW-DF2 put the 7 from the gas 0.56 eV (77%) too low, the 5 splittings on the surface 0.29 eV (31%) too low and the 3 recombinations 0.28 eV (22%) too high. In rev-vdW-DF2, 29 differences between them of over 0.2 eV (0.87 on average) were 58% off, and 86% had the right sign. So rev-vdW-DF2 missed our pass mark (0.2 eV and 25%, with differences under 50% off and 85% right in sign). RPBE met it. Trends between faces are barely tested. No measured case had a halogen, a precursor or a large ligand, or was on Mo or a silicide. In all 26 whole reactions that were checked against tabulated enthalpies (of metal halides, carbonyls and RuO₄), all four methods put the way from the gaseous precursor to the film too far uphill, by a mean 1.6 to 1.9 eV a molecule (47% to 57% of the mean size). Their spread doesn't show this error, and how it's shared among the steps is unknown."]}]}